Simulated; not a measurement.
{"formula": "Zr4IrCu3", "space_group": "R-3m", "property": "orbital make-up of the electronic states", "method": {"name": "r²SCAN, with Löwdin's projections of the states", "program": "our DFT code", "known_error": "In our tests on 61 crystals, our DFT code and VASP agreed within 0.05 eV on a centre and 1 point on a share nine times in ten, but another choice of orbitals often changes a share by 10 to 60% of itself, and typically moves a centre by 0.1 eV, or by 0.3 for an early metal's d and 0.7 for a metal's p."}, "notes": ["Our DFT code projects the states on free atoms' orbitals, made orthogonal by Löwdin's method, and our own script averages over energy, so counts and shares are approximate.", "A shell's centre is the mean energy of the middle 80% of its filled states, over all its element's atoms, and its marks are the means around their 10% and 90% points. Its count includes its share of the bonds, so a formally empty shell has one too.", "Energies are from the Fermi level, and states are counted down to −12 eV, or −17 for Zr 4d. A shell may have gaps between its marks, so its centre is a mean and needn't be a level. Weight in a distant band can pull a mark far out, and the centre too.", "Densities of states are of both spins, and are converged to about 5%, except beside narrow peaks and in dips. Those at the Fermi level are averaged over about 0.1 eV, so beside a steep edge they take in its tail.", "The rest of the states lies in shells that aren't named, such as most elements' outer s, or in no orbital, as between the atoms. Most metals' empty p shells aren't projected on, so their neighbours' counts and shares take in part of that weight.", "These states are calculated without spin–orbit coupling, which would split Ir 5d."], "structure": {"cell": {"a": 4.609, "c": 22.774}, "sites": [["Zr", "6c", 0, 0, 0.1235], ["Zr", "6c", 0, 0, 0.3741], ["Ir", "3a", 0, 0, 0], ["Cu", "3b", 0, 0, 0.5], ["Cu", "6c", 0, 0, 0.2433]], "relaxed_in": "r²SCAN", "starting_structure": "a calculated one from the Alexandria database"}, "values": {"filled_shells": {"Zr 4d": {"electrons_per_atom": 3.2, "centre_eV": -2.29, "lower_mark_eV": -4.7, "upper_mark_eV": -0.2}, "Ir 5d": {"electrons_per_atom": 7.9, "centre_eV": -3.53, "lower_mark_eV": -4.6, "upper_mark_eV": -2.2}, "Cu 3d": {"electrons_per_atom": 9.7, "centre_eV": -3.3, "lower_mark_eV": -4.0, "upper_mark_eV": -2.4}}, "states_at_the_fermi_level_per_eV_per_atom": 0.83, "mean_states_per_eV_per_atom_in_ranges_from_the_fermi_level": {"−1.5 to 0 eV": 0.72, "−0.3 to 0 eV": 0.88, "0 to 0.3 eV": 0.69, "0 to 1.5 eV": 0.91}, "shares_at_the_fermi_level_percent": {"Zr 4d": 73, "Cu 3d": 10, "Ir 5d": 3, "the rest": 14}, "states_at_the_fermi_level_per_eV_per_atom_of_its_element": {"Zr 4d": 1.21, "Ir 5d": 0.21, "Cu 3d": 0.22}}, "ground_state": {"method": "r²SCAN", "program": "our DFT code", "energy_above_hull_meV_per_atom": 45, "magnetic_order": "none"}, "notes_on_the_results": {"notes": ["Within 1.5 eV of the Fermi level the density of states, per eV and atom and averaged over about 0.1 eV, is highest (1.38) at +1.25 eV. Within 1.5 eV of the Fermi level it is lowest (0.30) at +0.45 eV."]}, "run_times": {"this_property": ["Our DFT code, r²SCAN single point with density of states (8 atoms, 9×9×9 k-mesh, 17×17×17 k-mesh for the density of states): 28 s on 16 vCPUs (AMD EPYC)."]}}